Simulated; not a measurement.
{"formula": "BiScO4", "space_group": "P2/c", "property": "relaxed structure and formation energy", "method": {"name": "r²SCAN", "program": "dft", "known_error": "On oxides and halides in our tests, it missed measured formation enthalpies by 0.07 eV per atom and volumes by 1% on average. Its competing phases and elements may have used one too. Put on one zero, their energies agreed within 0.13 meV per atom in nine of ten, but about one magnetic run in fifty ended in another state."}, "notes": ["A learned potential took the relaxation's first steps, and DFT finished it. No distortion of lower symmetry was looked for, except any that an order of spins or orbitals brings, so the crystal may be unstable against one.", "The values with spin–orbit coupling rest on a further run, with no atom moved. All the others leave it out. In our tests on four compounds of Pb, formation energies lay 0.12 eV per atom below measured enthalpies on average without the coupling, and 0.03 below with it.", "The hull is built from a list of measured and predicted phases of these elements, in the same method. Most of those were relaxed by a learned potential and then loosely by DFT, which in a few left the potential's cell as it was.", "In our tests the cohesive energies of 22 transition metals missed by 0.4 eV per atom on average, and a compound carries its elements' errors in proportion.", "Without spin–orbit coupling, which lowers free atoms of Tl, Pb, Bi and Po, the cohesive energy is too high.", "A label such as O1 counts that element's sites, in the structure's order.", "The formation energy is relative to rhombohedral Bi, hcp Sc (ferromagnetic in r²SCAN, unlike the real metal; the moments lower that metal by about 40 meV per Sc atom) and O₂ molecules.", "Our list of phases has no other structure of this formula, so none was compared.", "The gap in r²SCAN is typically 20 to 30% too narrow, by our tests."], "values": {"formation_energy_eV_per_atom": -2.137, "energy_above_hull_meV_per_atom": 23, "cohesive_energy_eV_per_atom": 5.08, "band_gap_eV": 1.56, "gap_is_direct": false, "least_direct_gap_eV": 1.61, "density_g_per_cm3": 6.97, "volume_Å3_per_atom": 12.62, "magnetic_order": "none", "formation_energy_with_spin_orbit_eV_per_atom": -2.059, "band_gap_with_spin_orbit_eV": 1.6, "least_direct_gap_with_spin_orbit_eV": 1.65, "dimensions_of_bonding": 3, "is_polar": false, "nearest_neighbours_Å": {"Bi–O": 2.05, "Sc–O": 2.09}, "neighbours": {"Bi": "6 O (2 at 2.05, 2 at 2.12 and 2 at 2.18 Å) [BiO₆ octahedron, angles 78 to 102°]", "Sc": "6 O (2 at 2.09, 2 at 2.12 and 2 at 2.13 Å) [ScO₆ octahedron, angles 78 to 102°]", "O1": "1 Sc at 2.12 Å and 2 Bi at 2.12 and 2.18 Å", "O2": "1 Bi at 2.05 Å and 2 Sc at 2.09 and 2.13 Å"}, "shortest_distances_of_other_pairs_Å": {"Sc–Sc": 3.27, "Bi–Bi": 3.35, "Bi–Sc": 3.7}, "lowest_mixture_of_other_formulas": [{"formula": "BiO2", "space_group": "C2/c", "share_of_atoms": 0.5, "formation_energy_eV_per_atom": -1.1, "structure_is_from": "the Materials Project"}, {"formula": "Sc2O3", "space_group": "Ia-3", "share_of_atoms": 0.417, "formation_energy_eV_per_atom": -3.857, "structure_is_from": "the Materials Project"}, {"formula": "O2", "space_group": "C2/m", "share_of_atoms": 0.083, "formation_energy_eV_per_atom": -0.028, "structure_is_from": "the Materials Project"}], "energy_above_that_mixture_meV_per_atom": 23}, "structure": {"cell": {"a": 4.903, "b": 5.804, "c": 5.324, "beta": 91.31}, "sites": [["Bi", "2e", 0, 0.1751, 0.25], ["Sc", "2f", 0.5, 0.6643, 0.25], ["O", "4g", 0.2291, 0.1057, 0.9253], ["O", "4g", 0.2723, 0.3964, 0.4205]], "relaxed_in": "r²SCAN", "before_relaxation": {"source": "a calculated one from the Open Quantum Materials Database", "space_group": "P2/c", "cell": {"a": 4.913, "b": 5.785, "c": 5.3, "beta": 91.15}, "sites": [["Bi", "2e", 0, 0.1803, 0.25], ["Sc", "2f", 0.5, 0.67, 0.25], ["O", "4g", 0.2348, 0.1006, 0.9273], ["O", "4g", 0.2696, 0.4046, 0.4254]]}}, "notes_on_the_results": {"notes": ["Through its 6 O, Bi shares edges with 2 Bi, and corners with 8 Sc. Through its 6 O, Sc shares edges with 2 Sc, and corners with 8 Bi.", "The relaxed crystal is itself among the listed phases, one from OQMD.", "No moments survive from a start with parallel spins.", "The band gap is indirect, from a point near k = (0.38, 0, −0.12) to Γ. The least direct gap lies at Γ. Here k is in the reciprocal axes of the conventional cell."]}, "run_times": {"relaxation_and_ground_state": ["The learned potential PET-MAD, first guess at the structure, which DFT may not use (12 atoms): 11 s on 4 vCPUs (Intel Xeon).", "r²SCAN single point, 2 runs (12 atoms): 4 s (48 k-points) and 28 s (60 k-points, spin-polarised) on 4 vCPUs (Intel Xeon).", "r²SCAN single point (12 atoms, 256 k-points): 5 s on 16 vCPUs (AMD EPYC).", "r²SCAN relaxation (12 atoms, 60 k-points, 6 steps): 14 s on 4 vCPUs (Intel Xeon 6975P-C).", "r²SCAN single point with band energies, 2 runs (12 atoms, 60 k-points): 7 s (bands at 24 k-points) and 47 s (bands at 148 k-points) on 4 vCPUs (AMD EPYC).", "r²SCAN+SOC single point with band energies (12 atoms, 48 k-points, bands at 12 k-points): 19 s on 4 vCPUs (Intel Xeon 6975P-C).", "Together these used 10 vCPU-minutes."]}}